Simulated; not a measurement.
{"formula": "Pr2MgIrO6", "space_group": "P2_1/c", "property": "band gap", "method": {"name": "HSE06, without phonons or spin–orbit coupling", "program": "our DFT code", "known_error": "In our one test on a magnet of a 4d or 5d metal HSE06's gap was about 2 eV wider than the measured one, and in 44 magnetic insulators of 3d metals it missed by 0.7 eV on average."}, "notes": ["The least direct gap is taken within one spin.", "HSE06's band edges were sought on its k-mesh, at points where the ground state's bands lie at or near their edges, and where its own levels pointed to a narrower gap. So a place that symmetry doesn't fix is usually taken from those bands, and is only rough.", "Real 4f levels can lie within the gap, and absorb light below it.", "HSE06 with spin–orbit coupling isn't set up here for magnets.", "Spin–orbit coupling, which is left out, may change this gap.", "An atomic sphere holds only a third to three quarters of a 4d or 5d ion's spin.", "Coordinates of k are in the reciprocal axes of the conventional cell.", "The remaining notes are on the crystal's structure and ground state.", "Pr is calculated as trivalent, with its 4f electrons held in the core, so their moment and levels are left out. Its PAW file is pslibrary's, regenerated with an added f projector that was set by agreement with VASP.", "Pr's filled 4f level can really lie above the anions' bands, and narrow the gap greatly. Pr₂O₃'s measured optical gap is 3.9 eV (quoted by Boust et al., arXiv:2110.00400), while in our test HSE06 gave 5.3 with Pr's 4f shell frozen.", "r²SCAN can choose the wrong magnetic order, or give one to a crystal that really has none."], "caution": "Some of these results are doubtful; see the notes after them.", "structure": {"cell": {"a": 5.521, "b": 5.704, "c": 9.592, "beta": 125.47}, "sites": [["Pr", "4e", 0.2641, 0.0548, 0.7485], ["Mg", "2a", 0, 0, 0], ["Ir", "2d", 0.5, 0, 0.5], ["O", "4e", 0.1654, 0.0213, 0.2529], ["O", "4e", 0.253, 0.7084, 0.0489], ["O", "4e", 0.3468, 0.2124, 0.0459]], "relaxed_in": "r²SCAN", "starting_structure": "a calculated one from the Materials Project"}, "values": {"band_gap_eV": 1.4, "gap_type": "indirect, but nearly direct", "valence_top_at": "zone-boundary point k = (0.5, 0.5, −0.5)", "conduction_bottom_at": "near k = (0.5, 0.4, −1)", "least_direct_gap_eV": 1.42, "least_direct_gap_at": "near k = (0.5, 0.44, −1)", "band_gap_with_spin_orbit_eV": null, "sizes_of_the_largest_moments_within_atomic_spheres_μB": {"Ir": 0.51}}, "ground_state": {"method": "r²SCAN", "program": "our DFT code", "energy_above_hull_meV_per_atom": 0, "band_gap_eV": 0.13, "magnetic_order_without_4f_moments": "ferromagnetic", "kind_of_order_is_decided_in_this_method": false}, "notes_on_the_results": {"notes": ["Both edges belong to the minority spin.", "HSE06 can hold up moments and open a false gap in a compound of a 4d or 5d metal that is really a metal, as many ruthenates and molybdates are.", "The remaining notes are on the crystal's structure and ground state.", "The magnetic order is undecided, since the lowest states are too close to rank with confidence.", "The gap depends on the order: in r²SCAN and on the same k-points, another state, with opposed spins and no net moment, has a gap that is 0.17 eV wider.", "The ground state leaves out spin–orbit coupling, which is strong on Ir, and can change or remove the moments, and with them the order and any gap.", "A further run with spin–orbit coupling ended with markedly other moments than the ground state's, which may or may not be the coupling's doing."]}, "run_times": {"this_property": ["Our DFT code, HSE06 single point with band energies, 3 runs (20 atoms, 36 k-points, spin-polarised): from 8.3 min (bands at 9 k-points) to 11 min (bands at 12 k-points) on 16 vCPUs (AMD EPYC), summing to 29 min."]}}